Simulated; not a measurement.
{"formula": "BaBi4Ti4O15", "space_group": "I4/mmm", "property": "spin–orbit splittings at the band edges", "method": {"name": "r²SCAN with spin–orbit coupling", "program": "dft", "known_error": "In our tests on 11 semiconductors with no atom heavier than tellurium, r²SCAN's split-off energies were typically 5% under the measured ones (in Carrier and Wei, arXiv:cond-mat/0403409), while its gaps are usually too narrow, and its spin splittings have had only one test against measurement (Sakano et al., arXiv:1205.3005)."}, "notes": ["The bands, and so the gap, were made self-consistent with spin–orbit coupling, with no atom moved.", "The crystal has an inversion, which with time reversal keeps every level twofold, so no band's spins are split.", "Coordinates of k are in the reciprocal axes of the conventional cell.", "The remaining notes are on the crystal's structure and ground state.", "With spin–orbit coupling a gap in r²SCAN is usually too narrow, so it needn't be nearer the real one than the gap without."], "values": {"r²SCAN_gap_without_the_coupling_eV": 2.13, "r²SCAN_gap_with_the_coupling_eV": 1.76, "valence_top_at": "near k = (0.5, 0.5, 0.17)", "conduction_bottom_at": "near k = (0.02, 0, 0)", "valence_spin_splitting_meV": 0, "valence_spin_splitting_coefficient_α_eV_Å": 0, "conduction_spin_splitting_meV": 0, "conduction_spin_splitting_coefficient_α_eV_Å": 0}, "measured": ["Measured on BaBi4Ti4O15 (orthorhombic Aurivillius, Cmc21): optical gap 3.2 eV (direct, UV-vis absorption)."], "structure": {"cell": {"a": 3.866, "c": 40.35}, "sites": [["Ba", "2a", 0, 0, 0], ["Bi", "4e", 0, 0, 0.1038], ["Bi", "4e", 0, 0, 0.2192], ["Ti", "4e", 0, 0, 0.3477], ["Ti", "4e", 0, 0, 0.449], ["O", "2b", 0, 0, 0.5], ["O", "4d", 0, 0.5, 0.25], ["O", "4e", 0, 0, 0.3038], ["O", "4e", 0, 0, 0.4017], ["O", "8g", 0, 0.5, 0.0515], ["O", "8g", 0, 0.5, 0.1429]], "relaxed_in": "r²SCAN", "starting_structure": "a calculated one from the Alexandria database"}, "ground_state": {"method": "r²SCAN", "program": "dft", "energy_above_hull_meV_per_atom": 54, "magnetic_order": "none"}, "notes_on_the_results": {"notes": ["Without the coupling, the conduction edge at the zone-boundary point k = (0, 0, 1) has three levels within 104 meV. With it, the second pair of levels there lies 26 meV higher than the first, and the third 304 meV higher. The closest fit to one threefold level has a split-off energy of 275 meV, with the reverse of the coupling's sign in p orbitals. That doesn't count as a value, since without the coupling another level lies only 162 meV beyond them, and may be among those pairs.", "Without the coupling, the valence edge isn't a threefold level that lies clear of the other bands, so it gets no split-off energy.", "The remaining notes are on the crystal's structure and ground state.", "Without spin–orbit coupling, a wide gap in r²SCAN of an oxide of Bi is typically within about 10% of the measured edge of absorption."]}, "run_times": {"this_property": ["r²SCAN+SOC single point with band energies (24 atoms, 49 k-points, with a search for the band edges over many further k-points): 42 s on 16 vCPUs (AMD EPYC)."]}}